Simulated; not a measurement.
{"formula": "Ba3NiRuIrO9", "space_group": "P-3m1", "property": "Bader charges", "method": {"name": "r²SCAN+U (U = 2.4 eV on Ni), with Bader's analysis of the density", "program": "our DFT code", "known_error": "In our tests on over 100 crystals, our DFT code's and VASP's mean charges of an element differed by 0.01 e in the median, and by about 0.3 e at most, in perchlorates, where our DFT code's match a calculation with all the electrons."}, "notes": ["A Bader charge is not an oxidation state: in a salt it's usually smaller, and in an alloy it also counts how the atoms share the space.", "Our own script averages the atoms' charges, and gives any maximum of the density on a bond between two like atoms of a non-metal or metalloid to those atoms.", "Electrons between the atoms, as in an electride, count as an atom's unless the density has a maximum there.", "The values leave out spin–orbit coupling.", "The remaining notes are on the crystal's structure and ground state.", "The ground state's band edges weren't searched for again with spin–orbit coupling, so its gap with that may be too wide. The ground state's two gaps alone don't show whether spin–orbit coupling has inverted the bands.", "The magnetic orders were compared without spin–orbit coupling, which is strong on Ru and Ir, and can change which is lowest.", "r²SCAN+U can choose the wrong magnetic order, or give one to a crystal that really has none."], "caution": "The crystal's structure or ground state is in some doubt; see the notes after the results.", "values": {"mean_charges_e": {"Ba": 1.62, "Ni": 1.42, "Ru": 1.99, "Ir": 1.91, "O": -1.13}, "mean_basin_volumes_Å3": {"Ba": 21.7, "Ni": 8.5, "Ru": 9.7, "Ir": 11.0, "O": 12.2}}, "structure": {"cell": {"a": 5.757, "c": 14.21}, "sites": [["Ba", "2c", 0, 0, 0.2485], ["Ba", "2d", "1/3", "2/3", 0.0858], ["Ba", "2d", "1/3", "2/3", 0.4119], ["Ni", "1a", 0, 0, 0], ["Ni", "1b", 0, 0, 0.5], ["Ru", "2d", "1/3", "2/3", 0.6533], ["Ir", "2d", "1/3", "2/3", 0.8433], ["O", "6i", 0.1712, 0.8288, 0.5824], ["O", "6i", 0.1706, 0.8294, 0.9176], ["O", "6i", 0.4848, 0.5152, 0.7492]], "relaxed_in": "r²SCAN+U (U = 2.4 eV on Ni)", "starting_structure": "a calculated one from the Materials Project"}, "ground_state": {"method": "r²SCAN+U", "program": "our DFT code", "energy_above_hull_meV_per_atom": 9, "magnetic_order": "ferrimagnetic", "kind_of_order_is_decided_in_this_method": false}, "notes_on_the_results": {"notes": ["The remaining notes are on the crystal's structure and ground state.", "The magnetic order is undecided, since the lowest states are too close to rank with confidence.", "The Ir ions lie on a symmetry axis and, by a rough count from the net moment, may have their d level partly filled, and no run started from a Jahn–Teller distortion that alternates from ion to ion. So r²SCAN+U could have missed a gap that needs such a distortion, or an order of the orbitals or charges.", "The crystal comes out as a metal with its U, which suits insulators: a U favours moments, and an order of charges or orbitals that would open a gap can be missed."]}, "run_times": {"this_property": ["Our DFT code, r²SCAN+U single point with Bader charges (30 atoms, 288 k-points, spin-polarised): 85 s on 16 vCPUs (AMD EPYC)."]}}